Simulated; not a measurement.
{"formula": "CsMnF3", "space_group": "Pm-3m", "property": "band gap", "method": {"name": "HSE06, without phonons or spin–orbit coupling", "program": "dft", "known_error": "We have no test on such salts of divalent manganese, and in our tests on ten ionic halides without moments, to which it gave 4 to 6 eV, HSE06 was 1.1 to 2.6 eV narrower than the measured band gap."}, "notes": ["Whether the gap is direct is judged in the zone of the magnetic cell, which is twice as large as the crystal's primitive cell and folds its bands.", "Excitations within a partly filled d shell can absorb light far below this gap.", "The remaining notes are on the crystal's structure and ground state.", "r²SCAN+U can choose the wrong magnetic order, or give one to a crystal that really has none."], "values": {"band_gap_eV": 6.08, "gap_type": "indirect", "least_direct_gap_eV": 6.14, "sizes_of_the_largest_moments_within_atomic_spheres_μB": {"Mn": 4.32}}, "measured": ["Measured: ordered moment 4.77 μB (for Mn, 10 K, neutron powder diffraction)."], "structure": {"cell": {"a": 4.333}, "sites": [["Cs", "1a", 0, 0, 0], ["Mn", "1b", 0.5, 0.5, 0.5], ["F", "3c", 0, 0.5, 0.5]], "relaxed_in": "r²SCAN+U (U = 1.7 eV on Mn)", "starting_structure": "a calculated one from the Materials Cloud three-dimensional crystals database, as copied in the data set Massive Atomic Diversity"}, "ground_state": {"method": "r²SCAN+U", "program": "dft", "energy_above_hull_meV_per_atom": 0, "band_gap_eV": 5.06, "magnetic_order": "antiferromagnetic"}, "run_times": {"this_property": ["HSE06 single point with band energies (10 atoms, 3×3×3 k-mesh, bands at 3 k-points, spin-polarised): 14 s on 16 vCPUs (AMD EPYC)."]}}